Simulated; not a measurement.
{"material": "amorphous SiO₂/largely crystalline HfO₂ with an oxide layer of 75% Ge and 25% Gd", "family": "dipole layers between amorphous silica and largely crystalline hafnia", "design": {"dopant": "Gd", "codopant": "Ge", "share": 75}, "added_cations_1e14_per_cm2": {"Gd": 1.81, "Ge": 5.44}, "method": "Learned potentials made this structure. NEP89 quenched the two films, and PET-MAD relaxed them, and then, with every mass set to 25 u, melted the middle of the stack at 5000 K, held it at 3200 K for 4.5 ps, cooled it to 1400 K in 9 ps and then to 100 K, and relaxed it. r²SCAN in VASP at 420 eV (PAW, Γ point, dipole correction) then relaxed it for up to 12 steps, towards 0.12 eV/Å. Atoms tagged 0 stayed where the potentials put them, and those tagged 2 moved as one body. A threshold shift is the vacuum step of a blank, which is the same stack with a layer of HfO₂, less this stack's. The learned potential is poor for open 4f shells, so it melted Y in place of Gd, and only the DFT relaxation tells the two apart. There Gd is trivalent, with its 4f electrons held in the core, so their levels are left out of the gap. Our DFT code has no PAW file of Eu, Gd or Yb with 4f in the core, so VASP calculated these cells. The undoped ones are our DFT code's.", "check_against_measurements": "This method missed its check: for six elements, differences between mean shifts were 0.32 V off, where 0.25 was allowed and predicting no change gives 0.44. That supports a large change's direction, and not its size. The other quantities are unchecked. Measured with Gd alone, in other stacks: about −0.35 V from a cap of unknown dose, though +0.11 V without the gate's silicon overlayer (Caraveo-Frescas et al., Applied Physics Letters, 2012). No measured shift was compared for Ge.", "limits": "There is no silicon channel, gate metal or fixed charge, and the layer was put at the interface by hand. The potentials have no explicit long-range electrostatics. PET-MAD's energies favour large dipoles more than r²SCAN's do, so it probably exaggerates differences between layers. The slab's free faces can set its gap. The melt's height is fixed by an assumed volume for each oxide, which the added thickness mostly repeats.", "note": "This is one small glass. Its step scatters from glass to glass by 0.6 to 1.2 V, depending on the layer, so only the mean of many is a prediction. A state's shares are of its weight inside VASP's PAW spheres, and another division would give other shares.", "zero_of_the_shifts": "The blank only adds HfO₂ to HfO₂, which should shift nothing, yet its vacuum step lies 0.26 ± 0.05 V from that of the stack with no layer, for an unknown cause. So the zero of these shifts is unsure by about that much, and those from the blank were mostly more negative than the measured ones. This layer's mean shift is negative from the blank and positive from the stack with no layer, so the calculation doesn't show which way it moves a threshold.", "threshold_shift_of_all_cells_V": {"mean": -0.176, "standard_error": 0.08, "cells": 125, "mean_from_the_stack_with_no_layer": 0.092}, "r2SCAN": {"vacuum_step_hafnia_less_silica_eV": -2.721, "slab_gap_eV": 3.653, "highest_filled_state_shares": {"Si": 0.01, "O": 0.96, "Hf": 0.0, "Ge": 0.01, "Gd": 0.03}, "lowest_empty_state_shares": {"Si": 0.0, "O": 0.15, "Hf": 0.85, "Ge": 0.0, "Gd": 0.0}, "threshold_shift_V": 0.937, "largest_force_left_eV_per_angstrom": 0.114, "dopants": {"Gd": {"effective_coordination_number": 4.01, "oxygen_bond_angstrom": 2.21, "share_of_its_oxygens_on_Si": 0.44, "share_of_its_oxygens_on_Hf": 0.22}, "Ge": {"effective_coordination_number": 4.07, "oxygen_bond_angstrom": 1.76, "share_of_its_oxygens_on_Si": 0.59, "share_of_its_oxygens_on_Hf": 0.14}}, "Si_O_Si_bridges": 39, "oxygens_on_one_Si": 18, "O_O_bonds": 0}, "structure_from_the_learned_potentials": {"cell_angstrom": [10.5, 10.5, 29.0], "elements": "Si Si Si O O Si O Si O O O O O Si O Si O Si O O O Si O O Si O O O O O Si Si Si O Si Si O Si O O O O Si O Si O O O O O Si Si O O O Si Si O O O Si O O Si O O O O O O O O O O Hf O Hf Hf Hf O O Hf O O O O O O Hf Hf O Hf Hf O O Hf Hf O O Hf Hf Hf O O O Hf O Hf O Hf Hf O O O O O Hf O O Hf O O O O O O O O O O Hf O O O O O Hf O O Hf O O O Hf O Ge O Gd O O O O O O Ge Ge Ge Gd O O O O O O O Ge Ge", "tags": "01111111100001010101110111110010001100111110011111000000000100001001011121112222112112211221212212122121211122121112112211112121121122212122222111111111111111111111111", "positions_angstrom": [[6.223, 4.49, 6.375], [6.346, 4.417, 9.475], [8.456, 2.57, 10.566], [3.036, 4.186, 14.002], [5.416, 7.341, 10.585], [1.062, 5.654, 10.375], [1.126, 4.838, 9.008], [9.591, 3.056, 13.422], [1.606, 4.714, 11.565], [4.187, 0.811, 5.724], [7.568, 8.087, 5.826], [6.368, 3.982, 7.903], [7.666, 4.291, 5.627], [5.928, 8.41, 16.18], [9.73, 7.758, 7.307], [5.566, 0.34, 11.403], [4.166, 2.169, 7.919], [5.025, 2.062, 16.588], [9.373, 4.705, 7.562], [9.103, 2.427, 12.032], [2.871, 9.142, 13.94], [2.862, 9.858, 12.445], [4.89, 8.663, 6.18], [0.457, 2.353, 13.986], [9.403, 7.436, 11.32], [7.243, 5.752, 9.491], [8.02, 7.818, 10.628], [6.491, 9.847, 10.462], [3.679, 10.112, 8.018], [10.27, 10.38, 7.035], [7.362, 10.47, 9.224], [9.988, 9.17, 8.049], [6.169, 7.696, 6.635], [6.127, 0.39, 8.2], [6.79, 7.282, 9.728], [4.919, 6.02, 11.373], [9.416, 6.224, 5.278], [9.2, 7.764, 5.772], [9.614, 3.384, 9.823], [3.568, 6.408, 12.149], [9.873, 4.62, 13.447], [10.486, 8.619, 11.03], [1.365, 8.52, 10.163], [8.571, 9.499, 8.726], [10.389, 3.931, 8.574], [4.219, 3.419, 17.011], [8.242, 1.199, 9.779], [7.043, 3.333, 10.446], [1.886, 7.002, 10.063], [6.852, 8.2, 13.479], [9.216, 4.729, 5.931], [3.746, 9.859, 6.398], [6.428, 7.874, 8.259], [5.076, 3.48, 5.77], [2.205, 9.547, 5.857], [0.645, 10.102, 5.702], [0.906, 2.618, 6.032], [0.977, 9.071, 8.669], [0.717, 1.18, 5.23], [4.94, 4.808, 10.25], [3.995, 2.358, 6.298], [5.842, 6.102, 6.337], [2.51, 2.918, 5.906], [4.596, 0.791, 8.681], [4.636, 1.104, 10.264], [0.59, 2.769, 7.652], [10.373, 3.712, 5.355], [2.533, 9.251, 10.988], [10.183, 8.895, 5.006], [9.528, 10.379, 13.859], [6.589, 0.977, 12.442], [7.534, 8.778, 16.132], [9.699, 4.674, 22.171], [5.5, 1.118, 17.878], [8.129, 4.73, 18.671], [5.47, 8.413, 17.753], [0.95, 0.539, 22.464], [6.199, 8.447, 23.561], [2.695, 3.2, 23.564], [6.199, 9.921, 22.172], [4.713, 3.141, 19.79], [9.609, 1.842, 19.709], [6.198, 1.948, 21.979], [0.956, 1.142, 20.373], [4.563, 8.475, 20.021], [4.447, 1.904, 23.936], [0.949, 1.909, 23.936], [4.407, 0.629, 20.287], [6.203, 1.716, 19.848], [9.699, 3.202, 23.564], [2.7, 9.924, 22.178], [9.527, 7.464, 19.917], [6.196, 3.199, 23.563], [5.519, 6.998, 15.48], [0.949, 7.157, 23.937], [9.702, 8.451, 23.565], [4.11, 9.848, 18.545], [2.699, 1.951, 21.978], [6.163, 5.592, 18.454], [4.449, 0.537, 22.463], [4.446, 5.785, 22.457], [9.249, 8.02, 16.873], [6.202, 7.197, 21.974], [10.006, 3.799, 19.204], [7.945, 1.904, 23.935], [1.049, 10.118, 17.636], [7.967, 6.009, 20.368], [2.769, 2.019, 19.876], [7.95, 7.154, 23.93], [0.948, 5.79, 22.461], [6.175, 7.272, 19.688], [0.945, 4.351, 23.99], [9.591, 6.253, 18.233], [7.373, 5.283, 14.647], [2.705, 0.977, 18.205], [4.447, 4.345, 23.985], [0.919, 5.003, 18.322], [0.919, 6.375, 20.237], [9.705, 1.953, 21.98], [2.7, 8.449, 23.563], [10.307, 8.752, 18.647], [6.234, 2.473, 15.625], [3.034, 9.344, 16.817], [7.941, 0.674, 20.318], [7.947, 4.346, 23.986], [4.376, 5.957, 20.324], [9.701, 9.924, 22.177], [7.811, 8.245, 19.184], [8.13, 4.008, 16.904], [6.198, 4.671, 22.171], [2.774, 7.328, 19.905], [0.085, 9.168, 16.182], [4.45, 7.152, 23.93], [2.698, 7.2, 21.977], [9.71, 7.203, 21.978], [2.285, 9.097, 19.145], [7.948, 5.786, 22.459], [10.179, 1.024, 18.045], [2.696, 4.673, 22.175], [7.949, 0.535, 22.464], [4.451, 9.594, 23.988], [7.947, 9.596, 23.989], [0.951, 9.599, 23.994], [4.249, 4.707, 18.622], [1.353, 6.55, 13.752], [2.417, 5.386, 12.97], [9.651, 6.602, 15.594], [2.211, 2.94, 15.459], [7.627, 3.03, 19.526], [1.056, 4.277, 16.596], [2.324, 3.818, 19.2], [1.713, 0.488, 12.659], [8.437, 2.619, 14.465], [9.231, 7.253, 12.913], [10.153, 6.25, 13.996], [3.451, 10.094, 15.307], [6.419, 6.609, 13.96], [7.388, 10.2, 13.987], [4.423, 10.223, 12.368], [10.023, 6.079, 10.692], [5.94, 5.639, 12.582], [5.283, 9.698, 15.377], [1.629, 0.58, 15.462], [3.951, 1.336, 15.579], [2.77, 6.148, 18.243], [7.448, 3.717, 15.364], [0.577, 0.541, 14.007]]}, "structure_after_r2SCAN": {"cell_angstrom": [10.5, 10.5, 29.0], "elements": "Si Si Si O O Si O Si O O O O O Si O Si O Si O O O Si O O Si O O O O O Si Si Si O Si Si O Si O O O O Si O Si O O O O O Si Si O O O Si Si O O O Si O O Si O O O O O O O O O O Hf O Hf Hf Hf O O Hf O O O O O O Hf Hf O Hf Hf O O Hf Hf O O Hf Hf Hf O O O Hf O Hf O Hf Hf O O O O O Hf O O Hf O O O O O O O O O O Hf O O O O O Hf O O Hf O O O Hf O Ge O Gd O O O O O O Ge Ge Ge Gd O O O O O O O Ge Ge", "tags": "01111111100001010101110111110010001100111110011111000000000100001001011121112222112112211221212212122121211122121112112211112121121122212122222111111111111111111111111", "positions_angstrom": [[6.223, 4.49, 6.375], [6.308, 4.408, 9.473], [8.426, 2.559, 10.556], [2.863, 4.085, 14.125], [5.338, 7.305, 10.61], [1.002, 5.646, 10.428], [1.097, 4.854, 9.049], [9.322, 3.011, 13.493], [1.51, 4.678, 11.619], [4.187, 0.811, 5.724], [7.568, 8.087, 5.826], [6.368, 3.982, 7.903], [7.666, 4.291, 5.627], [5.558, 8.237, 16.39], [9.73, 7.758, 7.307], [5.49, 0.28, 11.415], [4.166, 2.169, 7.919], [4.711, 1.886, 16.802], [9.373, 4.705, 7.562], [8.968, 2.409, 12.063], [2.721, 9.105, 13.979], [2.763, 9.875, 12.511], [4.89, 8.663, 6.18], [0.173, 2.305, 14.105], [9.332, 7.436, 11.346], [7.182, 5.754, 9.515], [7.936, 7.805, 10.677], [6.436, 9.817, 10.458], [3.679, 10.112, 8.018], [10.27, 10.38, 7.035], [7.344, 10.445, 9.233], [9.988, 9.17, 8.049], [6.169, 7.696, 6.635], [6.127, 0.39, 8.2], [6.719, 7.282, 9.745], [4.872, 5.973, 11.41], [9.416, 6.224, 5.278], [9.2, 7.764, 5.772], [9.61, 3.342, 9.819], [3.519, 6.301, 12.232], [9.571, 4.579, 13.508], [10.395, 8.622, 11.004], [1.304, 8.527, 10.182], [8.571, 9.499, 8.726], [10.389, 3.931, 8.574], [3.894, 3.24, 17.248], [8.208, 1.156, 9.839], [7.016, 3.32, 10.425], [1.829, 7.003, 10.161], [6.726, 8.089, 13.747], [9.216, 4.729, 5.931], [3.746, 9.859, 6.398], [6.428, 7.874, 8.259], [5.076, 3.48, 5.77], [2.205, 9.547, 5.857], [0.645, 10.102, 5.702], [0.906, 2.618, 6.032], [0.977, 9.071, 8.669], [0.717, 1.18, 5.23], [4.905, 4.772, 10.279], [3.995, 2.358, 6.298], [5.842, 6.102, 6.337], [2.51, 2.918, 5.906], [4.596, 0.791, 8.681], [4.602, 1.074, 10.273], [0.59, 2.769, 7.652], [10.373, 3.712, 5.355], [2.412, 9.289, 11.056], [10.183, 8.895, 5.006], [9.342, 10.306, 13.866], [6.496, 0.893, 12.493], [7.186, 8.458, 16.472], [9.146, 4.486, 22.367], [5.014, 0.893, 18.106], [7.6, 4.526, 18.838], [5.039, 8.212, 17.964], [0.397, 0.351, 22.66], [5.646, 8.26, 23.757], [2.142, 3.013, 23.759], [5.646, 9.734, 22.368], [4.174, 2.923, 20.02], [9.06, 1.648, 19.899], [5.645, 1.761, 22.174], [0.411, 0.93, 20.579], [4.002, 8.251, 20.194], [3.894, 1.717, 24.132], [0.396, 1.722, 24.132], [3.867, 0.411, 20.488], [5.659, 1.513, 20.055], [9.145, 3.015, 23.759], [2.147, 9.736, 22.374], [8.96, 7.273, 20.108], [5.642, 3.012, 23.759], [5.137, 6.886, 15.575], [0.396, 6.97, 24.133], [9.149, 8.264, 23.761], [3.609, 9.627, 18.715], [2.146, 1.764, 22.174], [5.647, 5.378, 18.678], [3.895, 0.35, 22.659], [3.893, 5.598, 22.652], [8.966, 7.75, 16.934], [5.649, 7.01, 22.17], [9.462, 3.602, 19.444], [7.391, 1.717, 24.13], [0.548, 9.934, 17.867], [7.465, 5.761, 20.55], [2.235, 1.794, 20.083], [7.396, 6.967, 24.126], [0.395, 5.603, 22.656], [5.631, 7.084, 19.913], [0.392, 4.164, 24.186], [9.052, 6.075, 18.4], [6.994, 5.159, 14.914], [2.184, 0.763, 18.419], [3.894, 4.158, 24.18], [0.404, 4.761, 18.545], [0.381, 6.171, 20.449], [9.152, 1.766, 22.176], [2.146, 8.262, 23.759], [9.763, 8.517, 18.779], [6.021, 2.285, 15.962], [2.619, 9.206, 16.964], [7.404, 0.536, 20.559], [7.394, 4.159, 24.182], [3.842, 5.755, 20.541], [9.148, 9.736, 22.372], [7.228, 8.18, 19.846], [7.909, 3.908, 17.056], [5.645, 4.484, 22.367], [2.23, 7.11, 20.1], [-0.301, 9.066, 16.336], [3.897, 6.965, 24.126], [2.144, 7.013, 22.172], [9.156, 7.016, 22.173], [1.769, 8.852, 19.274], [7.394, 5.598, 22.655], [9.652, 0.808, 18.269], [2.142, 4.486, 22.371], [7.395, 0.348, 22.659], [3.898, 9.407, 24.184], [7.394, 9.408, 24.185], [0.398, 9.412, 24.189], [3.734, 4.485, 18.858], [1.247, 6.41, 13.858], [2.338, 5.29, 13.038], [9.509, 6.432, 15.635], [1.938, 2.839, 15.568], [7.055, 2.764, 19.5], [0.694, 4.014, 16.857], [1.807, 3.6, 19.436], [1.625, 0.531, 12.756], [8.119, 2.55, 14.496], [9.2, 7.28, 12.953], [10.028, 6.18, 14.015], [3.11, 9.98, 15.466], [6.158, 6.506, 14.12], [7.188, 10.154, 14.098], [4.336, 10.186, 12.398], [9.962, 6.07, 10.742], [5.901, 5.619, 12.629], [4.959, 9.563, 15.635], [1.36, 0.456, 15.513], [3.668, 1.216, 15.74], [2.246, 5.915, 18.476], [7.18, 3.569, 15.542], [0.382, 0.496, 14.013]]}, "run_times": ["melt and quench of 2 cells with the learned potential PET-MAD, 64 runs (167 atoms): 2,115 to 6,260 s each on 4 vCPUs (AMD EPYC, Intel Xeon).", "r²SCAN relaxation in VASP, 127 runs (167 atoms): 898 to 16,058 s each on 16 vCPUs (AMD EPYC, Intel Xeon).", "HSE06 single point in VASP, 4 runs (167 atoms): 1,691 to 2,529 s each on 16 vCPUs (AMD EPYC).", "r²SCAN relaxation in VASP, with no result as it passed its time limit: 24,004 s on 16 vCPUs (AMD EPYC)."]}